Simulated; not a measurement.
{"formula": "Y3ZrZn4", "space_group": "P4/mmm", "property": "surface energy and work function", "of": {"face": "(0 0 1)", "terminations": ["Y, with Zn at 1.81 Å, Y at 3.61 Å, Zn at 5.46 Å and Zr at 6.95 Å beneath it as cut", "Zn, with Y at 1.80 Å, Zn at 3.65 Å and Zr at 5.14 Å beneath it as cut"]}, "method": {"name": "r²SCAN on a slab", "program": "dft", "known_error": "In our r²SCAN tests on four faces of Fe and Ni, work functions were 0.25 to 1.0 eV too low, and Fe's mean surface energy matched measurement; other magnets' are untested."}, "notes": ["The slab was started in the crystal's magnetic order, and no other was tried at the face.", "The surface stress is rough: in our test on one face of a metal, it went from 0.8 to 1.9 N/m with the mesh and the thickness.", "The cut breaks 32.4 Y–Zn (3.07 Å) and 8.1 Y–Y (3.61 Å) bonds per nm², for the two new faces together.", "The slab's two sides differ, so its energy and stress are their means, and any pair of numbers is in the order of the terminations.", "The slab is bare and stoichiometric. A learned potential (PET-OMat) chose its cut and starting positions, from which r²SCAN relaxed it, with its middle held. A reconstruction may have been missed, and no other thickness was tried."], "caution": "The crystal's structure or ground state is in some doubt; see the notes after the results.", "values": {"mean_surface_energy_J_per_m2": 1.41, "work_function_eV": [3.21, 4.25], "mean_tensile_surface_stress_averaged_over_directions_N_per_m": 1.2, "outer_atoms_move_out_from_slab_middle_A": [{"Y": -0.12}, {"Zn": -0.03}]}, "structure": {"cell": {"a": 3.515, "c": 13.907}, "sites": [["Y", "1a", 0, 0, 0], ["Y", "2g", 0, 0, 0.2598], ["Zr", "1b", 0, 0, 0.5], ["Zn", "2h", 0.5, 0.5, 0.13], ["Zn", "2h", 0.5, 0.5, 0.3925]], "relaxed_in": "r²SCAN", "starting_structure": "a calculated one from the Alexandria database", "slab": {"atoms": 32, "thickness_A": 27.8, "surface_cell": {"a": 4.97, "b": 4.97, "gamma": 90.0}}}, "ground_state": {"method": "r²SCAN", "program": "dft", "energy_above_hull_meV_per_atom": 21, "magnetic_order": "antiferromagnetic"}, "notes_on_the_results": {"notes": ["Another cut of this face gives 1.41 J/m², as the mean of its two sides.", "The remaining notes are on the crystal's structure and ground state.", "DFT often gives a metal weak moments that the real one lacks, so this one's may not be real."]}, "run_times": {"this_property": ["The learned potential PET-OMat, first guess at the structure, which DFT may not use (32 atoms): 8 s on 4 vCPUs (AMD EPYC).", "The learned potential PET-OMat, screening and relaxations of candidate slabs, 4 runs: from 10 s (at most 120 atoms) to 2.2 min (at most 96 atoms, 3 faces) on 16 vCPUs (AMD EPYC), summing to 4.9 min.", "r²SCAN relaxation in a fixed cell, 2 runs (32 atoms, 64 k-points, spin-polarised, cell with vacuum): 72 s (3 steps) and 3.4 min (4 steps) on 16 vCPUs.", "r²SCAN relaxation in a fixed cell, 4 runs (96 atoms, 12 k-points, spin-polarised, cell with vacuum): from 41 min to 2.1 h (both of those: 13 steps) on 32 vCPUs (Intel Xeon), summing to 5.1 h.", "r²SCAN single point, 6 runs (spin-polarised): from 37 s (32 atoms, 121 k-points, cell with vacuum) to 22 min (96 atoms, 16 k-points, cell with vacuum) on 16 vCPUs, summing to 44 min.", "r²SCAN single point, 3 runs (96 atoms, 16 k-points, spin-polarised, cell with vacuum): 33 to 48 min each on 32 vCPUs (Intel Xeon), summing to 1.9 h.", "r²SCAN relaxation in a fixed cell, with its SCF unconverged, 2 runs (96 atoms, 12 k-points, spin-polarised, cell with vacuum): 2.6 h and 14 h (3 steps) on 32 vCPUs (Intel Xeon).", "r²SCAN relaxation in a fixed cell, out of memory (96 atoms, 12 k-points, spin-polarised, cell with vacuum): 6 s on 32 vCPUs (Intel Xeon).", "Together these used 779 vCPU-hours.", "These runs were for 7 cuts of its faces together."]}}